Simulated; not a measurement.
{"formula": "LaCO", "space_group": "C2/m", "property": "effective masses", "method": {"name": "r²SCAN without spin–orbit coupling or phonons, as the bare bands' conductivity masses, averaged over each edge's carriers at 300 K", "program": "The DFT code and BoltzTraP2 26.3.1", "known_error": "In our tests against HSE06 with spin–orbit coupling, r²SCAN's mean masses were 8% off for the electrons of 12 semiconductors and 13% off for the holes of nine, which were mostly too light."}, "notes": ["A carrier's mass is the harmonic mean over directions.", "The distance to the next band is the least at one k-point, among the states within 0.1 eV of the edge.", "Coordinates of k are in the reciprocal axes of the conventional cell.", "The remaining notes are on the crystal's structure and ground state.", "The gap in r²SCAN is typically 20 to 30% too narrow, by our tests."], "values": {"electron_mass_mₑ": 1.8, "electron_masses_by_direction_mₑ": {"along a": 0.68, "along b": 6.0, "normal to the ab plane": 25}, "electron_density_of_states_mass_mₑ": 3.9, "effective_density_of_conduction_states_at_300_K_per_cm3": 1.9e+20, "conduction_bottom_at": "zone-boundary point k = (0, 0, 0.5)", "distance_to_the_next_conduction_band_eV": 0.73, "hole_mass_mₑ": 2.0, "hole_masses_by_direction_mₑ": {"at 26° from c": 0.83, "at 26° from the normal to the bc plane": 5.2, "along b": 9.5}, "hole_density_of_states_mass_mₑ": 3.9, "effective_density_of_valence_states_at_300_K_per_cm3": 1.9e+20, "valence_top_at": "zone-boundary point k = (0, 0, 0.5)", "distance_to_the_next_valence_band_eV": 0.33}, "structure": {"cell": {"a": 7.087, "b": 4.003, "c": 7.351, "beta": 95.47}, "sites": [["La", "4i", 0.184, 0, 0.2077], ["C", "4i", 0.4594, 0, 0.5718], ["O", "4i", 0.1524, 0, 0.8794]], "relaxed_in": "r²SCAN", "starting_structure": "a calculated one from the Materials Project"}, "ground_state": {"method": "r²SCAN", "program": "dft", "energy_above_hull_meV_per_atom": 34, "magnetic_order": "none"}, "run_times": {"this_property": ["r²SCAN single point with band energies, 5 runs (6 atoms, 96 k-points): from 8 s (bands at 141 k-points) to 10 s (bands at 320 k-points) on 4 vCPUs (AMD EPYC), summing to 44 s.", "BoltzTraP2, band interpolation and Boltzmann transport (6 atoms, 3 bands, 660 irreducible k-points): 9 s on 4 vCPUs (AMD EPYC).", "Together these used 3.5 vCPU-minutes."]}}